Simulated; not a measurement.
{"material": "amorphous Ge₂₃Ga₁₇Se₆₀", "nominal_atomic_percent": {"Ga": 17.0, "Ge": 23.0, "Se": 60.0}, "how_its_cells_were_made": "A learned potential (a NEP) cooled 6 melts of about 100 atoms (starting temperature 1200 K) at 0.7 K/ps, under 0.3 GPa, and another, PET-MAD, annealed them. VASP, in r²SCAN+rVV10 without spin, then relaxed each glass's atoms and volume at 0 K. The melts were cooled under a load, which was chosen to bring six trial glasses near their measured densities. So fast a quench leaves more disorder than a real glass has, and the composition may really crystallise or unmix.", "cell": "Number 3 of 6. One cell's values scatter about the glass's.", "atoms_in_the_cell": {"Ga": 16, "Ge": 22, "Se": 58}, "structure": {"method": "A learned potential's quench, last relaxed in r²SCAN+rVV10 by our DFT code.", "cubic_cell_side_angstrom": 13.753, "positions_angstrom": {"Ga": [[6.86, 3.26, 9.79], [7.45, 5.94, 5.52], [1.0, 4.28, 5.49], [1.03, 3.06, 12.23], [3.36, 11.14, 4.33], [0.8, 8.14, 4.43], [9.71, 13.1, 3.29], [9.55, 6.3, 2.74], [13.7, 0.35, 9.77], [13.37, 11.65, 3.23], [0.1, 4.23, 8.41], [9.39, 5.21, 8.33], [12.67, 1.11, 1.31], [6.8, 9.46, 11.63], [0.34, 6.55, 11.69], [11.45, 4.63, 0.16]], "Ge": [[6.86, 10.74, 4.35], [1.71, 3.26, 1.65], [2.12, 10.09, 0.85], [3.19, 12.36, 9.49], [10.26, 10.16, 11.32], [3.7, 3.31, 3.23], [8.95, 7.11, 13.11], [4.34, 7.71, 3.19], [2.18, 13.67, 2.63], [13.63, 10.51, 10.35], [3.43, 9.04, 10.61], [4.89, 1.08, 8.9], [6.11, 7.13, 8.89], [1.16, 7.58, 8.28], [9.23, 2.44, 2.33], [11.95, 6.48, 6.14], [1.42, 5.87, 1.14], [4.74, 2.32, 12.93], [11.1, 12.75, 8.7], [6.78, 2.46, 1.55], [8.85, 7.96, 5.83], [9.91, 1.77, 9.66]], "Se": [[10.28, 7.8, 11.26], [6.34, 2.4, 7.61], [6.14, 0.64, 0.01], [10.77, 7.75, 4.32], [5.32, 12.98, 10.33], [11.37, 11.84, 4.42], [10.17, 7.46, 7.85], [4.56, 10.41, 12.14], [5.55, 4.19, 0.37], [3.09, 8.76, 4.99], [13.38, 8.62, 6.51], [5.66, 2.02, 3.59], [9.84, 8.12, 1.25], [3.43, 7.92, 1.02], [8.4, 11.15, 12.31], [6.66, 7.48, 12.94], [1.38, 12.46, 4.76], [5.44, 6.4, 6.77], [8.42, 10.28, 6.11], [9.28, 4.77, 12.97], [12.86, 6.59, 0.04], [7.77, 11.94, 2.5], [10.3, 0.55, 1.1], [8.1, 1.73, 11.15], [13.03, 6.28, 9.55], [0.14, 9.4, 2.47], [5.21, 11.86, 5.61], [0.18, 5.87, 3.82], [1.31, 8.79, 11.78], [0.15, 2.06, 3.11], [10.56, 10.48, 8.93], [3.77, 11.56, 2.02], [4.11, 6.84, 10.18], [3.99, 5.55, 4.15], [2.99, 0.23, 7.76], [12.91, 3.18, 6.55], [9.21, 1.43, 4.44], [10.96, 4.2, 2.54], [9.42, 0.37, 7.78], [0.19, 12.8, 1.09], [1.07, 2.47, 9.89], [7.62, 5.53, 10.03], [4.53, 2.99, 10.6], [13.21, 13.07, 7.71], [6.99, 9.25, 9.23], [12.55, 2.59, 13.03], [7.41, 5.41, 3.16], [11.42, 0.18, 10.83], [6.49, 8.74, 3.06], [2.18, 5.14, 12.36], [8.82, 4.16, 6.33], [2.05, 5.39, 7.43], [1.39, 12.58, 11.14], [2.49, 1.56, 13.52], [2.73, 2.63, 5.27], [12.23, 10.96, 12.35], [2.97, 10.2, 8.57], [10.97, 3.85, 9.61]]}}, "density": {"method": "The volume that VASP's r²SCAN+rVV10 gave after the learned potential's quench.", "known_error": "It was about 4% under the measured density in 32 chalcogenide glasses and films.", "g_per_cm3": 4.66}, "thermal_conductivity": {"method": "Calculated by the harmonic theory of Allen and Feldman, in r²SCAN+rVV10 without spin, by our plane-wave PAW DFT code. That relaxed the cell's atoms again at its volume, to 0.003 eV/Å, and found its force constants by perturbation theory, at 420 eV and Γ. They were interpolated to 4×4×4 wavevectors, with the long-ranged forces of the Born charges. A mode's diffusivity sums its couplings to the others by the heat flux, and we gave that sum's delta function a Gaussian's standard deviation of 0.47 meV, which is four spacings of the lower half of the modes. The modes have Bose–Einstein statistics, and the structure is frozen at every temperature. Anharmonicity, the long free paths of sound waves, any electrons' heat and a film's interfaces are left out.", "known_error": "It usually reads low, and it failed its check on changes. For about 35 chalcogenide glasses and films at room temperature, it gave a median of about 0.75 of the measured value, and 0.6 to 1.15 for eight in ten. Most bulk selenides read about 0.7, as did Ge₂Sb₂Te₅, the best-measured film, while one laboratory's films and two Te-rich glasses mostly read high. It followed the changes among bulk Ge–Ga–Se glasses, but among like tellurides it did worse than assuming none. Other temperatures are unchecked, and many such glasses soften or crystallise below 600 K.", "at_300_k_w_per_m_k": 0.208, "along_x_y_and_z_at_300_k_w_per_m_k": [0.244, 0.217, 0.164], "by_temperature_w_per_m_k": {"100 K": 0.179, "150 K": 0.195, "200 K": 0.202, "250 K": 0.206, "300 K": 0.208, "400 K": 0.211, "500 K": 0.212, "600 K": 0.212}}, "dielectric_response": {"method": "Perturbation theory in r²SCAN+rVV10 by our DFT code, on one shifted k-point, with the ions' part from the harmonic modes at Γ. One soft mode can dominate that part in a cell.", "known_error": "These weren't checked against measurements, and defect levels in a quenched cell's gap can inflate them. In 99 chalcogenide cells the electronic constant was a median 6% above that of a method in VASP, and the static one 9%.", "electronic_dielectric_constant": 7.57, "static_dielectric_constant": 13.0, "mean_born_charges_e": {"Ga": 2.44, "Ge": 2.37, "Se": -1.57}}, "run_times": ["r²SCAN+rVV10 relaxation, perturbation theory with a field and Allen–Feldman sums in our DFT code (96 atoms): 2,701 s on 16 vCPUs (AMD EPYC)."]}